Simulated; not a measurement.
{"step": "CCCH2O* → CH2CC* + O*", "face": "Cu(111)", "about": "Part of a network of reactions for the thermal atomic layer deposition of Cu on itself. The slab was cut from the crystal at rev-vdW-DF2's lattice (a = 3.608 Å), and is 6.2 Å thick, with its lowest 50% of atoms held. In rev-vdW-DF2's tests of this slab with Cl, CO and an adatom, a finer k-mesh than the energies' moved an energy of adsorption by up to 0.02 eV (1.4%), a wider cell (where the site was the same) by 0.03 eV (2.2%), and more held layers by 0.04 eV (3.0%), where the percentages are of those energies' mean size.", "method": "Plane-wave PAW DFT in our DFT code. rev-vdW-DF2 made the structures and vibrations, from starts that learned potentials proposed, and r²SCAN+rVV10, optB88-vdW and RPBE are single points on those structures. optB88-vdW is close kin to rev-vdW-DF2, so their agreement shows little, and RPBE has no dispersion, so it binds large fragments too weakly. A star marks what is adsorbed. Each fragment is alone in its cell on a clean face, where a film that grows is crowded and rough. Energies are electronic, with no zero-point energy unless they say so. The slab is Cu64, with its lowest 32 atoms held, in a cell of 0.90 nm² by 25 Å, with a dipole correction. Its k-mesh is 2×2 shifted for structures and 4×4 shifted for energies, which are extrapolated from a Gaussian smearing of 0.2 eV. Each energy had a search for lower electronic states. rev-vdW-DF2's also tested for a magnet, and the other methods have spin only where it found one. Wavenumbers are with the slab held still, so by the reduced mass the stretch of a bond to one of its atoms is too low, by up to about half where that atom is much the lighter. Reactants and products are each at their lowest found, and apart, from runs that aren't among those timed here. Atoms count as bonded within 1.22 times the sum of their covalent radii plus 0.1 Å, and hollows of different stacking aren't told apart.", "search": "The learned potential PET-MAD began 18 scans and 40 guesses with the bonds half made, and refined the lowest, which it also tried at 24 other places. Another learned potential climbed from 32 copies of the lowest tops. DFT tried 2 of the lowest paths, and a lower one may exist. Moves between sites and conformers are taken to be faster than the step. One calculator jumped between all these structures, which is the likely cause of any warning on its trajectory's energy.", "known_errors": ["Against 15 barriers of small molecules on Ru, Rh, Ir and NiAl, derived from measurements (three are those of functionals that match molecular beams, one of them RPBE), the mean absolute error was 0.41 eV (46% of the mean size) in rev-vdW-DF2, 0.50 (55%) in r²SCAN+rVV10, 0.35 (39%) in optB88-vdW and 0.16 (18%) in RPBE. On average rev-vdW-DF2 put the 7 from the gas 0.56 eV (77%) too low, the 5 splittings on the surface 0.29 eV (31%) too low and the 3 recombinations 0.28 eV (22%) too high. In rev-vdW-DF2, 29 differences between them of over 0.2 eV (0.87 on average) were 58% off, and 86% had the right sign. So rev-vdW-DF2 missed our pass mark (0.2 eV and 25%, with differences under 50% off and 85% right in sign). RPBE met it. Trends between faces are barely tested. No measured case had a halogen, a precursor or a large ligand, or was on Mo or a silicide.", "A random 162 steps were searched again on PET-MAD alone, about three times as hard and from another seed. In rev-vdW-DF2 its top was over 0.1 eV lower (about 14% of a typical barrier) in 24, and that much higher in 11. Only 10 of the lower ones were converged saddles that lead to the products, and those were at most 0.5 eV lower.", "As a test of the program alone, VASP made r²SCAN+rVV10 single points on the same structures for 1099 steps of smaller fragments without spin. Its barriers differed from our DFT code's by a mean 0.004 eV (0.6% of their mean size), and by at most 0.03."], "outcome": "The top is a saddle that was converged on DFT's forces, with a negative curvature along its mode. DFT relaxations from its two sides gave the structures before and after it. Those could stop at 0.05 eV/Å, so either may be a shelf and no true minimum.", "top_above_the_reactants_eV": {"rev-vdW-DF2": 0.8, "r²SCAN+rVV10": 0.91, "optB88-vdW": 0.76, "RPBE": 0.79, "range": "0.15 eV, 18% of their mean size (0.15 eV without RPBE)"}, "reaction_energy_eV": {"rev-vdW-DF2": 0.21, "r²SCAN+rVV10": 0.05, "optB88-vdW": 0.23, "RPBE": 0.28, "range": "0.23 eV, 119% of their mean size (0.18 eV without RPBE)", "signs": "agree"}, "rates": {"about": "By transition-state theory, at kT/h over the highest in free energy of the top and the two sides, with no tunnelling, diffusion or count of equivalent paths. Where two fragments meet, a constant is per site, and is to be multiplied by both coverages. The adsorbate's atoms vibrate harmonically on a rigid slab, with imaginary modes and those under 50 cm⁻¹ raised to that, which understates the entropy of what is loosely bound.", "°C": [200, 300, 400], "forward": {"rev-vdW-DF2_zero_point_change_to_the_top_eV": -0.09, "rev-vdW-DF2_prefactor_over_the_top_at_300_°C_per_s": "1.1e+13", "log10_rate_constant_per_s": {"rev-vdW-DF2": [5.4, 6.8, 7.8], "r²SCAN+rVV10": [4.2, 5.8, 7.0], "optB88-vdW": [5.8, 7.1, 8.1], "RPBE": [5.4, 6.8, 7.8], "range": [1.6, 1.3, 1.1], "range_without_RPBE": [1.6, 1.3, 1.1]}}, "backward": {"rev-vdW-DF2_zero_point_change_to_the_top_eV": -0.02, "rev-vdW-DF2_prefactor_over_the_top_at_300_°C_per_s": "1.4e+13", "log10_rate_constant_per_s": {"rev-vdW-DF2": [7.1, 8.2, 8.9], "r²SCAN+rVV10": [4.2, 5.8, 6.9], "optB88-vdW": [7.7, 8.7, 9.4], "RPBE": [7.9, 8.9, 9.5], "range": [3.7, 3.1, 2.6], "range_without_RPBE": [3.5, 2.9, 2.5]}}}, "in_rev-vdW-DF2": {"apart": {"CCCH2O*": "C to 3 Cu; C to 1 Cu; O to 2 Cu", "CH2CC*": "C to 3 Cu; C to 2 Cu; C to 1 Cu", "O*": "O to 3 Cu"}, "along_the_path": {"before": {"eV_against_the_top_on_the_structures_mesh": -0.8, "parting_C3–O6_Å": 1.43, "bonded": "C to 3 Cu; C to 1 Cu; O to 2 Cu"}, "top": {"eV_against_the_top_on_the_structures_mesh": 0.0, "parting_C3–O6_Å": 2.12, "bonded": "C to 3 Cu; O to 3 Cu"}, "after": {"eV_against_the_top_on_the_structures_mesh": -0.35, "parting_C3–O6_Å": 3.88, "bonded": "C to 3 Cu; O to 3 Cu"}}, "at_the_top": {"bonds_to_the_slab_Å": {"C1–Cu(s)": [1.95, 2.05, 2.06], "O6–Cu(s)": [1.93, 1.94, 2.02]}, "own_bonds_Å": {"C1–C2": 1.28, "C2–C3": 1.37, "C3–H4": 1.09, "C3–H5": 1.09}, "bader_charge_e": -1.25, "bader_charges_e": {"C1": -0.34, "C2": -0.32, "C3": 0.14, "H4": 0.09, "H5": 0.09, "O6": -0.91}, "work_function_eV": {"clean": 5.02, "with_it": 4.65}, "d_band_centre_of_the_bonded_atoms_when_clean_eV": -2.44, "largest_move_of_a_slab_atom_Å": 0.18, "wavenumbers_cm-1": "299i 76 191 228 245 316 325 363 380 423 551 866 979 1078 1394 1819 3045 3125", "structure_Å": "C1 0.00 0.00 1.40; C2 0.61 0.81 2.18; C3 1.38 1.72 2.84; H4 0.94 2.66 3.17; H5 2.30 1.41 3.34; O6 2.40 2.72 1.26; Cu(s) -1.27 -0.83 0.18; Cu(s) 1.28 -0.86 0.04; Cu(s) -0.07 1.47 -0.03; Cu(s) 3.83 3.60 0.16; Cu(s) 1.21 3.65 0.06; Cu(s) 2.61 1.32 -0.06"}}, "run_times": ["a search for a fragment's poses with the learned potential PET-MAD (70 atoms): 466 s on 16 vCPUs (Intel Xeon).", "a search for a step's saddles with the learned potential PET-MAD (70 atoms): 420 s on 16 vCPUs (AMD EPYC).", "rev-vdW-DF2 search for a saddle and its ends in our DFT code, with the learned potential PET-MAD choosing the steps (70 atoms): 1,125 s on 16 vCPUs (Intel Xeon).", "rev-vdW-DF2 relaxation of a slab in our DFT code (64 atoms): 33 s on 16 vCPUs (AMD EPYC).", "rev-vdW-DF2 single point on a slab in our DFT code, with a search for lower electronic states, 3 runs (64 to 70 atoms): 22 to 435 s each on 16 vCPUs (AMD EPYC).", "r²SCAN+rVV10 single point on a slab in our DFT code, with a search for lower electronic states, 2 runs (64 to 70 atoms): 210 to 518 s each on 16 vCPUs (AMD EPYC, Intel Xeon).", "optB88-vdW single point on a slab in our DFT code, with a search for lower electronic states, 2 runs (64 to 70 atoms): 73 to 149 s each on 16 vCPUs (Intel Xeon).", "RPBE single point on a slab in our DFT code, with a search for lower electronic states, 2 runs (64 to 70 atoms): 50 to 171 s each on 16 vCPUs (AMD EPYC, Intel Xeon).", "searches for saddles and their ends with a learned potential, and not DFT (70 atoms): 18 s on one shared H100.", "rev-vdW-DF2 force constants of an adsorbate by finite differences in our DFT code (70 atoms): 2,437 s on 16 vCPUs (Intel Xeon)."]}